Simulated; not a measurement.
{"formula": "TaNiPt6", "space_group": "Fmmm", "property": "electric field gradients and quadrupole couplings", "method": {"name": "r²SCAN", "program": "our DFT code", "known_error": "These runs use our DFT code's usual PAW data, as the ground state did."}, "notes": ["The gradients are for atoms at rest. Vzz is the tensor's principal value of largest size. A coupling is the size of eQVzz/h, for the isotope's tabulated quadrupole moment Q (Stone, IAEA, INDC(NDS)-0833, 2021). A site's number counts its element's sites in the structure's order.", "Spin–orbit coupling is left out, which can move the gradients at and beside Ta and Pt. In our tests it moved some heavy elements' by next to nothing, and Bi's in Bi₂Se₃ by over half.", "The gradients are those of the magnetic state, whose order, uneven filling of the orbitals or slight distortion can give a site a gradient or an asymmetry that the structure's symmetry forbids. Where it makes a site's atoms differ, the largest is given. An NQR line leaves out the hyperfine field of that order, which would split it.", "The remaining notes are on the crystal's structure and ground state.", "r²SCAN can give a metal moments that are too large, or that the real one lacks, and can choose the wrong order."], "caution": "Some of these results are doubtful; see the notes after them.", "structure": {"cell": {"a": 5.525, "b": 7.78, "c": 11.148}, "sites": [["Ta", "4a", 0, 0, 0], ["Ni", "4b", 0, 0, 0.5], ["Pt", "8i", 0, 0, 0.2498], ["Pt", "16j", 0.25, 0.25, 0.1213]], "relaxed_in": "r²SCAN", "starting_structure": "a calculated one from the Alexandria database"}, "values": {"sites": {"Ta": {"Vzz_1e21_V_per_m2": 11.4, "asymmetry": 0.24, "isotope": "181Ta", "quadrupole_coupling_size_MHz": 875, "highest_NQR_line_MHz": 186}, "Ni": {"Vzz_1e21_V_per_m2": -4.25, "asymmetry": 0.07, "isotope": "61Ni", "quadrupole_coupling_size_MHz": 16.6, "highest_NQR_line_MHz": 8.32}, "Pt1": {"Vzz_1e21_V_per_m2": 7.51, "asymmetry": 0.44, "Vzz_axis": "along c (along its bonds to Ni and Ta)"}, "Pt2": {"Vzz_1e21_V_per_m2": -3.69, "asymmetry": 0.52, "Vzz_axis": "along c (towards a neighbouring Pt)"}}}, "ground_state": {"method": "r²SCAN", "program": "our DFT code", "energy_above_hull_meV_per_atom": 65, "magnetic_order": "antiferromagnetic"}, "notes_on_the_results": {"notes": ["At Pt1, a coarser mesh of k-points changes the gradient by 6%.", "By Löwdin's projections in our DFT code, Pt1's d orbitals hold 9.01 electrons, and dxy + dx²−y² − (dxz + dyz)/2 − dz² is +0.01, with z along the axis of Vzz; Pt2's d orbitals hold 8.95 electrons, and dxy + dx²−y² − (dxz + dyz)/2 − dz² is −0.01, with z along the axis of Vzz. These counts move charge from anions to cations, so they compare only between sites with like neighbours, and to about 0.03 electron. A positive imbalance makes Vzz more positive, but uneven p orbitals, which aren't counted, often outweigh it.", "The gradient at Pt1 and Pt2 is what is left of large parts that cancel.", "The gradient at Ni is less sure than the known error says. In our repeats of gradients over 0.3 × 10²¹ V/m² that passed our other checks, our DFT code's and VASP's sizes differed by over a quarter at 17 of 48 sites of Ni, against 4% of the sites of most other elements.", "At Ta and Ni, a coarser mesh of k-points may change the gradient by up to a quarter, or by 0.04 × 10²¹ V/m² where it is small.", "We haven't compared a gradient at Pt1 and Pt2 with measurement, so the known error doesn't cover it."]}, "run_times": {"this_property": ["Our DFT code, r²SCAN single point with electric field gradients (32 atoms, 256 k-points, spin-polarised): 2.9 min on 16 vCPUs (Intel Xeon).", "Our DFT code, r²SCAN single point with electric field gradients on a coarser k-mesh as a check (32 atoms, 108 k-points, spin-polarised): 2.6 min on 16 vCPUs (Intel Xeon).", "Our DFT code, r²SCAN single point (32 atoms, 256 k-points, spin-polarised): 6.5 min on 16 vCPUs (Intel Xeon).", "Together these used 3.2 vCPU-hours."]}}